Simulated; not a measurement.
{"property": "capture of carriers at a defect's level", "host": "rock-salt MgO", "formula": "MgO", "space_group": "Fm-3m", "defect": "Rh on a site of Mg", "symbol": "Rh_Mg", "level": "(+1/0)", "series": ["Capture at the levels of Rh_Mg in rock-salt MgO", "Capture at the (+1/0) level of Rh_Mg in rock-salt MgO, alone and with a neighbouring defect", "Capture at the (+1/0) level of defects on a site of Mg in rock-salt MgO", "Capture at the (+1/0) level of Rh on a cation's site, in several hosts"], "method": "Every value is calculated by DFT, and not measured, in our plane-wave PAW DFT code. Each is under its method's name: the screened hybrid HSE06; DD-r²SCAN, which is r²SCAN with a share of 1/ε∞ = 0.333 of unscreened exact exchange; the middle-range hybrid HISS; or plain r²SCAN, whose gap is too narrow. The cell has 160 sites, on r²SCAN's lattice, with one mean-value k-point and smooth cutoffs centred on 510 eV (HSE06 and HISS) and 540 eV (DD-r²SCAN and r²SCAN). Each charge's start came from a search of many sites, shapes and spins in r²SCAN and HSE06. HSE06 relaxed those starts. To find two states that a downhill path joins, one charge's structure is then given the other charge and relaxed. Each method relaxed both states at those spins, and followed each along the line through the minima, with closed shells kept unpolarised. Lower electronic states were searched for at both minima's structures, and not at the other points. The points take a looser SCF tolerance than the default, which moved a test's energy by under 0.2 meV. Where the carrier leaves its orbital on the defect, the difference of the two curves is extended as a straight line. Levels have Kumagai and Oba's correction (Phys. Rev. B 89, 195205), and count from that method's own band edges. The ions beyond the cell are added, as a second vibration that a point charge displaces, to the relaxation energies, Huang–Rhys factors, light, barriers and cross-sections. Cross-sections follow Alkauskas, Yan and Van de Walle (Phys. Rev. B 90, 075202), on each method's anharmonic curves. All take HSE06's electron–phonon coupling with the bands within 26 meV of the edge, uncorrected for the cell's charge, and a point charge's Sommerfeld factor at HSE06's harmonic mean mass. That analysis is by our own code. There is no spin–orbit coupling, dispersion term, vibrational entropy or narrowing of the gap by vibrations.", "lab_check": {"result": "This kind missed most of the marks that were set before it was compared with measurements. Only its levels passed. The figures are HSE06's, mostly for Si, Ge and GaN, and no gate oxide or silicon nitride was checked.", "levels": "Passed in HSE06 and DD-r²SCAN, and missed in the other two. 55 of 57 were found, and missed by 0.13 eV on average (10% of the gap), and by up to 0.67. DD-r²SCAN's missed by 0.13, HISS's by 0.18 and r²SCAN's by 0.28. Differences within a host missed by 0.14 eV, which is 90% of their mean size, though those over 0.2 eV had the right sign in 93% of pairs. The only three in oxides (Ga₂O₃ and ZnO) were all about 0.4 eV too shallow (34 to 71% of their depth). HSE06's gaps of GaN and AlN are 8% too narrow, and the other hybrids' 5 to 16% too wide. Oxides' gaps may be further off.", "relaxation_energies": "Missed. 20 were too large by 0.17 eV on average (53% of the measured mean), as an offset and not a factor, and the other hybrids' were larger still. In GaN about 0.07 eV of that comes from how the measured ones are defined. Changes within a host were good to 28%, and those over 0.1 eV had the right sign in 96% of pairs. Ten phonon energies were 37% too low, largely as they leave out the ions beyond the cell.", "light": "Missed. All 16 energies were too low, by 0.45 eV on average (17%; DD-r²SCAN's missed by 12% and HISS's by 11%) and by up to 1.3 in ZnO, though changes over 0.2 eV within a host all had the right sign. Ten widths in GaN were within 11% on average, but their order was unreliable.", "cross_sections": "Missed badly. 30 of 44 got a value. The 16 that release under three times their relaxation energy were off by a median factor of 10, and by up to 10⁵. The other 14 were off by a median factor of about 6,000, and by up to 10¹⁰ or more, nearly all too low, as were all 7 at attractive centres.", "barriers": "Missed. The cross-sections' own had a value for only 11, which missed by 0.02 eV on average, or as much as their size. Of the 16 classical barriers on the curves, 8 were under 0.1 eV, and the rest were 0.12 to 2.3 eV. So a high barrier or a small cross-section here doesn't show that the real capture is slow."}, "known_error": "A random sample, of 69 levels of 25 defects, was repeated in HSE06 in a cell about twice as large, at one k-point. In gaps over 2 eV the levels moved by 0.3% of the gap on average, the relaxation energies by 1.5% of their mean and the barriers by 5% of theirs. In narrower gaps those were 1.3%, 7% and 27%, the last mostly in a few cases. Cross-sections typically moved under twofold, but at worst by over 10⁵ (in Ge). By the later, fuller set of those repeats, about one in nine distances between the minima, and one in seven Huang–Rhys factors, moved by 10% or more. Searching 26 crossings in all coordinates changed their barriers by about 20% of their mean, and lowered 5 by over 0.1 eV. In a small cell, VASP's HSE06 repeated 172 sums of the two relaxation energies to 0.3% of their mean in the wider gaps, and to 0.5% in the narrower. In one more it ended in another electronic state, and was 55% higher. A barrier that rests on an extended curve is rough. Searching 47 defects again, with three times the random moves, found a state that was over 0.1 eV lower at 5 of their 154 stable charges (3%), all in oxides.", "definitions": "Q is the mass-weighted distance along the straight line from the higher charge's minimum (x = 0) to the lower's (x = 1). A charge's relaxation energy is its energy at the other's structure above its own minimum. Its phonon energy is from the cell's curvature along Q about that minimum, and its Huang–Rhys factor counts the phonons in its relaxation. A barrier on the curves is the least classical energy at which the two states meet, with the carrier at its band's edge. Tunnelling or a crossing off the line can make a real activation energy far lower, and a repulsive centre's field adds to it. Marcus's is (released − λ)²/4λ, for the mean relaxation energy λ, where the two are within twofold. A capture is inverted if it releases more than the final charge's relaxation energy. Light's energies are vertical ones, between the level and that band's edge. They're given where they lie in the gap and both charges keep the carrier on the defect, and don't show that it glows. A width is at half height, for a Gaussian. It takes one vibration along the line for all those in the cell, and so is narrower than they would give wherever soft and stiff ones both take part. A cross-section is for direct capture by many phonons alone, into one final structure, and is the coefficient over √(3kT/m), with the density-of-states mass. It leaves out capture through excited or hydrogen-like states, other vibrations, Auger capture and light, so a real one can be far larger. The carrier is taken to be in its band, though many oxides trap holes by themselves. A host's atom between the sites, with an empty site beside it, has sometimes just swung aside by about 1 Å, with its bonds whole. A small v is a vacancy.", "band_gap_eV": {"HSE06": 6.54, "DD-r²SCAN": 8.62, "HISS": 7.81, "r²SCAN": 5.69}, "level_above_valence_band_eV": {"HSE06": 3.73, "DD-r²SCAN": 4.58, "HISS": 4.2, "r²SCAN": 3.05}, "distance_between_the_minima_u½Å": {"HSE06": 1.55, "DD-r²SCAN": 1.58, "HISS": 1.57, "r²SCAN": 1.5}, "longest_move_of_an_atom_Å": {"HSE06": 0.22, "DD-r²SCAN": 0.22, "HISS": 0.22, "r²SCAN": 0.21}, "part_of_each_relaxation_energy_from_ions_beyond_the_cell_eV": 0.42, "states": [{"charge": 1, "net_spin_μB": 0, "structure_in_HSE06": "One Rh lies on a 6-fold site of Mg, with 6 O at 2.07 Å.", "relaxation_energy_eV": {"HSE06": 1.57, "DD-r²SCAN": 1.67, "HISS": 1.69, "r²SCAN": 1.46}, "phonon_energy_meV": {"HSE06": 67, "DD-r²SCAN": 69, "HISS": 70, "r²SCAN": 66}, "Huang_Rhys_factor": {"HSE06": 22.0, "DD-r²SCAN": 23.0, "HISS": 23.0, "r²SCAN": 20.0}}, {"charge": 0, "net_spin_μB": 1, "structure_in_HSE06": "One Rh lies on a 6-fold site of Mg, with 6 O at 2.12 to 2.28 Å.", "relaxation_energy_eV": {"HSE06": 1.69, "DD-r²SCAN": 1.8, "HISS": 1.82, "r²SCAN": 1.56}, "phonon_energy_meV": {"HSE06": 66, "DD-r²SCAN": 67, "HISS": 68, "r²SCAN": 65}, "Huang_Rhys_factor": {"HSE06": 24.0, "DD-r²SCAN": 25.0, "HISS": 25.0, "r²SCAN": 22.0}}], "electron_capture": {"reaction": "Rh_Mg(+1) + e⁻ → Rh_Mg(0)", "centre": "attractive", "energy_released_eV": {"HSE06": 2.81, "DD-r²SCAN": 4.05, "HISS": 3.61, "r²SCAN": 2.64}, "barrier_rests_on_an_extended_curve_in": "HSE06, DD-r²SCAN, HISS and r²SCAN", "Marcus's_barrier_eV": {"HSE06": 0.21, "DD-r²SCAN": 0.77, "HISS": 0.49, "r²SCAN": 0.21}, "emitted_light_eV": {"HSE06": 1.13, "DD-r²SCAN": 2.25, "HISS": 1.79, "r²SCAN": 1.09}, "its_width_at_0_K_eV": {"HSE06": 0.83, "DD-r²SCAN": 0.81, "HISS": 0.88, "r²SCAN": 0.75}, "absorbed_light_that_frees_the_carrier_eV": {"HSE06": 4.39, "DD-r²SCAN": 5.72, "HISS": 5.29, "r²SCAN": 4.11}, "doubts_on_the_cross_section": "With the coupling at Rh_Mg(+1) instead, HSE06 gives 7.4e-17 cm². An attractive centre often captures much faster through its hydrogen-like states.", "direct_multiphonon_cross_section_at_300_K_cm²": {"HSE06": 1.9e-15, "DD-r²SCAN": 7.5e-20, "HISS": 2.4e-17, "r²SCAN": 1.2e-15}, "its_range_among_the_hybrids_in_decades": 4.4, "in_HSE06": {"coupling_eV_per_u½Å": 0.062, "coupling_taken_at": "Rh_Mg(0)", "Sommerfeld_factor_at_300_K": 9.9, "coefficient_at_300_K_cm³_per_s": 3.7e-08, "cross_section_cm²": {"150 K": 2.8e-15, "450 K": 2e-15}, "its_activation_energy_near_300_K_eV": 0.0}}, "hole_capture": {"reaction": "Rh_Mg(0) + h⁺ → Rh_Mg(+1)", "centre": "neutral", "energy_released_eV": {"HSE06": 3.73, "DD-r²SCAN": 4.58, "HISS": 4.2, "r²SCAN": 3.05}, "Marcus's_barrier_eV": {"HSE06": 0.67, "DD-r²SCAN": 1.16, "HISS": 0.86, "r²SCAN": 0.39}, "emitted_light_eV": {"HSE06": 2.15, "DD-r²SCAN": 2.9, "HISS": 2.52, "r²SCAN": 1.58}, "its_width_at_0_K_eV": {"HSE06": 0.75, "DD-r²SCAN": 0.78, "HISS": 0.78, "r²SCAN": 0.72}, "absorbed_light_that_frees_the_carrier_eV": {"HSE06": 5.41, "DD-r²SCAN": 6.37, "HISS": 6.02, "r²SCAN": 4.61}, "doubts_on_the_cross_section": "The coupling along the line is very weak, as it is where symmetry forbids it, so other vibrations, or a band just past the edge, may carry the capture. The coupling is that of one of several orbitals of nearly the same energy, so the carrier's own may differ.", "direct_multiphonon_cross_section_at_300_K_cm²": {"HSE06": "under 1e-24", "DD-r²SCAN": "under 1e-24", "HISS": "under 1e-24", "r²SCAN": 2.5e-24}, "in_HSE06": {"coupling_eV_per_u½Å": 0.0001, "coupling_taken_at": "Rh_Mg(+1)", "Sommerfeld_factor_at_300_K": 1.0}}, "agreement_between_methods": {"the_level_lies": {"in the gap's upper half": "HSE06, DD-r²SCAN, HISS and r²SCAN"}, "the_lower_barrier_on_the_curves_is": {"the electron's": "HSE06, DD-r²SCAN, HISS and r²SCAN"}, "the_electron's_capture_is": {"inverted": "HSE06, DD-r²SCAN, HISS and r²SCAN"}, "the_hole's_capture_is": {"inverted": "HSE06, DD-r²SCAN, HISS and r²SCAN"}, "range_of_λ_among_the_hybrids_as_percent_of_its_mean": 7}, "atoms_in_HSE06": {"orbital_that_takes_the_carrier": "By Löwdin's projections at x = 0.5 and one k-point, which can make like atoms differ, it has 62% on Rh1 (mostly d), 12% on O3 (mostly p) and 12% on O4 (mostly p), and 0% on the half of the atoms that is furthest from the defect.", "bonds_and_near_distances_that_change_most_Å_from_+1_to_0": ["O4–Rh1 2.068 → 2.283", "O3–Rh1 2.068 → 2.283", "Mg1–O4 2.171 → 1.982", "Mg3–O3 2.171 → 1.982", "O1–Mg2 2.171 → 2.094", "Mg4–O5 2.172 → 2.095"], "columns": "atom | place at x = 0, in Å from the defect's middle | move to x = 1, in Å | moments at x = 0 and 1, in μB | Bader charges likewise", "nearest_atoms": ["Rh1 | 0.00 0.00 0.00 | 0.00 0.00 0.00 | 0.00 0.76 | 1.28 0.90", "O1 | 2.07 0.00 0.00 | 0.06 0.00 0.00 | 0.00 0.01 | -1.54 -1.59", "O2 | -2.07 0.00 0.00 | -0.06 0.00 0.00 | 0.00 0.01 | -1.54 -1.59", "O5 | 0.00 2.07 0.00 | 0.00 0.05 0.00 | 0.00 0.01 | -1.54 -1.59", "O6 | 0.00 -2.07 0.00 | 0.00 -0.05 0.00 | 0.00 0.01 | -1.54 -1.59", "Mg1 | 0.00 0.00 4.24 | 0.00 0.00 0.03 | 0.00 0.01 | 1.74 1.74", "Mg2 | 4.24 0.00 0.00 | -0.02 0.00 0.00 | 0.00 0.00 | 1.74 1.74", "Mg3 | 0.00 0.00 -4.24 | 0.00 0.00 -0.03 | 0.00 0.01 | 1.74 1.74", "Mg4 | 0.00 4.24 0.00 | 0.00 -0.02 0.00 | 0.00 0.00 | 1.74 1.74"]}, "curves_in_HSE06": {"columns": "x | Q in u½Å | the cell's energy in eV above its own minimum, of Rh_Mg(+1) | of Rh_Mg(0). Brackets mark a point that the curve leaves out, as one charge's electrons are changing their state there or before it, and a dash one that wasn't obtained.", "points": ["-1.26 | -1.94 | 2.636 | –", "-0.96 | -1.48 | 1.428 | –", "-0.65 | -1.01 | 0.623 | –", "-0.34 | -0.52 | 0.156 | (1.941)", "0.00 | 0.00 | 0.000 | 1.266", "0.25 | 0.39 | 0.078 | 0.704", "0.50 | 0.77 | 0.304 | 0.310", "0.75 | 1.16 | 0.664 | 0.077", "1.00 | 1.55 | 1.153 | 0.000", "1.34 | 2.07 | 2.007 | 0.140", "1.70 | 2.62 | 3.173 | 0.605", "2.05 | 3.18 | 4.605 | 1.411", "2.42 | 3.74 | 6.359 | 2.620"]}, "host_crystal": {"primitive_cell_Å": ["2.1019 -2.1019 0.0000", "-2.1019 0.0000 -2.1019", "2.1019 2.1019 0.0000"], "supercell_matrix": [[1, 4, 5], [-1, -2, 3], [3, -2, -1]], "nearest_image_Å": 12.6, "means_over_directions_in_r²SCAN": {"optical_permittivity": 3.01, "static_permittivity": 9.8, "mean_longitudinal_optical_phonon_meV": 89}, "masses_of_one_band_and_valley_in_HSE06": {"electron": {"density_of_states": 0.36, "harmonic_mean": 0.36}, "hole": {"density_of_states": 2.3, "harmonic_mean": 0.86}}}, "run_times": ["HSE06 relaxation and search for lower electronic states in our DFT code, 3 runs (160 atoms): 25 to 30 s each on one H100.", "HSE06 in our DFT code: both charges' relaxations, the points of both curves, and the searches for lower electronic states (160 atoms): 203 s on one H100.", "HSE06 relaxation of the perfect supercell, and band edges in the primitive cell, in our DFT code (160 atoms): 14 s on one H200.", "HSE06 electron–phonon couplings with the band edges in our DFT code (160 atoms): 111 s on one H100.", "DD-r²SCAN in our DFT code: both charges' relaxations, the points of both curves, and the searches for lower electronic states (160 atoms): 268 s on one H100.", "DD-r²SCAN relaxation of the perfect supercell, and band edges in the primitive cell, in our DFT code (160 atoms): 20 s on one H200.", "HISS in our DFT code: both charges' relaxations, the points of both curves, and the searches for lower electronic states (160 atoms): 250 s on one H100.", "HISS relaxation of the perfect supercell, and band edges in the primitive cell, in our DFT code (160 atoms): 35 s on one H200.", "r²SCAN in our DFT code: both charges' relaxations, the points of both curves, and the searches for lower electronic states (160 atoms): 813 s on 32 vCPUs (AMD EPYC 9755).", "r²SCAN relaxation of the perfect supercell, and band edges in the primitive cell, in our DFT code (160 atoms): 13 s on 32 vCPUs (AMD EPYC)."]}